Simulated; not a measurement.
{"formula": "YCuSc4S8", "space_group": "R3m", "property": "effective masses", "method": {"name": "r²SCAN without spin–orbit coupling or phonons, as the bare bands' conductivity masses, averaged over each edge's carriers at 300 K", "program": "The DFT code and BoltzTraP2 26.3.1"}, "notes": ["A carrier's mass is the harmonic mean over directions.", "The distance to the next band is the least at one k-point, among the states within 0.1 eV of the edge.", "Spin–orbit coupling splits a degenerate valence top, and can make the holes' density-of-states mass lighter.", "The remaining notes are on the crystal's structure and ground state.", "r²SCAN puts Cu's and Ag's filled d levels too high, so such a compound's gap is typically 0.6 to 1.1 eV too narrow, and can close."], "caution": "Some of these results are doubtful; see the notes after them.", "structure": {"cell": {"a": 7.514, "c": 18.764}, "sites": [["Y", "3a", 0, 0, 0], ["Cu", "3a", 0, 0, 0.3724], ["Sc", "3a", 0, 0, 0.6245], ["Sc", "9b", 0.1744, 0.8256, 0.8285], ["S", "3a", 0, 0, 0.243], ["S", "3a", 0, 0, 0.7562], ["S", "9b", 0.1652, 0.8348, 0.0855], ["S", "9b", 0.1726, 0.8274, 0.5735]], "relaxed_in": "r²SCAN", "starting_structure": "a calculated one from the Alexandria database"}, "values": {"electron_mass_mₑ": 0.74, "electron_masses_by_direction_mₑ": {"in the ab plane": 0.73, "along c": 0.76}, "electron_density_of_states_mass_mₑ": 1.7, "effective_density_of_conduction_states_at_300_K_per_cm3": 5.4e+19, "conduction_bottom_at": "Γ", "distance_to_the_next_conduction_band_eV": 0.0, "hole_mass_mₑ": 2.9, "hole_masses_by_direction_mₑ": {"in the ab plane": 2.4, "along c": 5.2}, "hole_density_of_states_mass_mₑ": 5.7, "effective_density_of_valence_states_at_300_K_per_cm3": 3.4e+20, "valence_top_at": "Γ", "distance_to_the_next_valence_band_eV": 0.0}, "ground_state": {"method": "r²SCAN", "program": "dft", "energy_above_hull_meV_per_atom": 65, "magnetic_order": "none"}, "notes_on_the_results": {"notes": ["Two bands meet at the conduction bottom, to within 5 meV.", "Two bands meet at the valence top, to within 5 meV.", "The gap of these bands, 1.25 eV, is well under HSE06's with spin–orbit coupling, 2.09, so their edges may be other states than the real ones, or have other shapes."], "on_the_method": {"known_error": "These bands' gap is far from HSE06's, which our tests don't cover, and a light band's mass can then be off by a factor of two or more."}}, "run_times": {"this_property": ["r²SCAN single point with band energies, 2 runs (14 atoms, 3×3×3 k-mesh): 8 s (bands at 1 k-point) and 21 s (bands at 32 k-points) on 4 vCPUs (AMD EPYC).", "r²SCAN single point with band energies, 5 runs (14 atoms, 3×3×3 k-mesh): from 14 s (bands at 105 k-points) to 26 s (bands at 320 k-points) on 16 vCPUs (AMD EPYC), summing to 1.7 min.", "BoltzTraP2, band interpolation and Boltzmann transport (14 atoms, 6 bands, 475 irreducible k-points): 14 s on 4 vCPUs (Intel Xeon).", "Together these used 30 vCPU-minutes."]}}